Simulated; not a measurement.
{"formula": "TiPd2Cu", "space_group": "P4/mmm", "property": "optical response and colour of a metal", "method": {"name": "r²SCAN", "program": "dft", "known_error": "In our tests on 21 metals, its reflectance near 633 nm missed the measured one by 4 percentage points in the median, but by 19 to 28 in copper, TiN and AuAl₂, and in an earlier test by 38 in VN."}, "notes": ["The spectrum is that of independent particles, without local fields or spin–orbit coupling. The free electrons' damping isn't calculated, but taken as 0.1 eV. The transitions between bands are smeared by 0.1 eV, and their lifetimes, which would smooth peaks and dips, are left out.", "A reflectance is a flat surface's at normal incidence, and the colour is that of its mirror reflection in daylight. They and ε are means over polarisations. The film is free-standing and has that mean ε, and the sunlight is AM1.5G. The sphere is far smaller than the wavelength, and a value for a range is a mean over photon energy. The dip is the lowest clear local minimum from 390 to 750 nm, and its place is only rough.", "r²SCAN puts the filled d bands of Cu too high, so any transitions from them begin too low, in a true metal by some tenths of an eV.", "The lowest plasmon is taken as the first energy at which ε₁ rises through zero with an ε₂ under 2, or under 5 if that zero is sharp. The strongest peak of energy loss can lie far higher. Over 8 eV ε₁ often grazes zero, so the plasmon can be many eV wide, and another zero could have counted. Its energy hasn't been tested against measurement."], "caution": "The crystal's structure or ground state is in some doubt; see the notes after the results.", "structure": {"cell": {"a": 3.223, "c": 5.52}, "sites": [["Ti", "1a", 0, 0, 0], ["Pd", "2h", 0.5, 0.5, 0.2543], ["Cu", "1b", 0, 0, 0.5]], "relaxed_in": "r²SCAN", "starting_structure": "a calculated one from the Alexandria database"}, "values": {"unscreened_plasma_energy_of_free_electrons_eV": 4.13, "least_unscreened_plasma_energy_over_polarisations_eV": 3.63, "polarisation_of_plasmon_and_onset": "across c", "lowest_plasmon_eV": 10.14, "interband_onset_eV": null, "reflectance_percent": {"450 nm": 55, "550 nm": 51, "633 nm": 56, "650 nm": 57}, "permittivity_at_633_nm": {"ε1": 4.7, "ε2": 27}, "dip_in_reflectance": {"wavelength_nm": 530, "reflectance_percent": 50}, "interband_ε2": {"0.5 eV": 24, "0.75 eV": 29, "1 eV": 22, "1.25 eV": 22, "1.5 eV": 28, "2 eV": 25, "3 eV": 28, "5 eV": 7.9}, "colour_CIELAB": {"L*": 77, "a*": 5, "b*": -2, "C*": 5}, "sunlight_absorbed_by_an_opaque_piece_percent": 45, "daylight_through_a_10_nm_film_percent": 19, "width_of_hyperbolic_range_eV": 0.0, "absorption_of_a_small_sphere_in_water_um2_per_um3": {"400 to 700 nm": 9.2, "700 to 1350 nm": 3.9}, "mean_interband_ε2_from_800_to_2500_nm": 25}, "ground_state": {"method": "r²SCAN", "program": "dft", "energy_above_hull_meV_per_atom": 60, "magnetic_order": "none"}, "notes_on_the_results": {"notes": ["The free electrons' plasma energy is 4.13 eV (4.4 across c and 3.6 along c). The plasmon is given for light polarised across c, where the crystal conducts best. That polarisation's ε₁ first rises through zero at 0.87 eV, but with an ε₂ of 20 that is too damped to count as a plasmon. The lowest zero that is sharp, or has little loss, is the plasmon at 10.14 eV.", "Up to 8 eV, the mean ε₂ of the transitions between bands has local peaks of 30 at 0.7 eV, 29 at 1.7 eV and 31 at 3.1 eV. For light polarised across c, the ε₂ of the transitions between bands is already over 1 at 0.3 eV, the lowest energy that is looked at, so no onset is given. A clear window, in which it stays under 1 just above the plasmon, is looked for only where the plasmon lies under 5 eV.", "At 633 nm, by axis, ε is 8.0 + 28i across c and −1.8 + 24i along c. Depending on the polarisation, it reflects 56% across c and 58% along c, a contrast of 2 points.", "The absorption of a small sphere of it in water has no strong, clear peak between 0.5 and 5 eV, but rises to 69 μm² per μm³ by 5 eV. The sphere's plasmon needs ε₁ near −3.5 and a small ε₂.", "From 1.61 eV to 2.15 eV, ε₁ is negative for one polarisation and positive for another, and that is the widest of several such stretches. But to count as hyperbolic it has to be larger in size than ε₂ in both, and no such range is 0.05 eV wide. Within that stretch it comes nearest at 2.04 eV, where ε is 7.1 + 26i across c and −1.8 + 21i along c.", "The remaining notes are on the crystal's structure and ground state.", "The crystal lies 60 meV per atom above another structure of this formula, one from Alexandria in space group I4/mmm."]}, "run_times": {"this_property": ["r²SCAN single point with independent-particle optics (4 atoms, 980 k-points, 245-point k-mesh for the optics, 69 bands, k·p interpolation between the k-points): 37 s on 4 vCPUs (Intel Xeon)."]}}